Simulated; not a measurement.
{"formula": "ZrTiO4", "space_group": "P2_12_12", "property": "elastic stiffness", "method": {"name": "r²SCAN, from the stresses under strains of about 1% with the atoms relaxed, at 0 K", "program": "dft", "known_error": "In our tests of r²SCAN on semiconductors and insulators without moments, the bulk modulus was typically 6% from the measured one (167 crystals), and the shear modulus 4%, mostly too high (57)."}, "notes": ["The constants are the independent ones, in Voigt's notation, with x along a and y in the plane of a and b.", "The first three moduli are a polycrystal's, as Hill's means of Reuss's and Voigt's bounds, and they give the sound speeds and the Debye temperature. The hydrostatic bulk modulus is a single crystal's, in the limit of zero pressure. The minimum conductivity is Cahill's estimate of what vibrations alone would carry in the same solid fully disordered, at high temperature, and isn't the crystal's.", "An elastically stable crystal can still have unstable vibrations.", "The remaining notes are on the crystal's structure and ground state.", "In a wide-gap oxide of Ti, V, Nb, Ta, Mo or W, the gap in r²SCAN is typically 0 to 15% below the measured edge of absorption, by our tests."], "values": {"bulk_modulus_GPa": 208, "shear_modulus_GPa": 81.7, "young_modulus_GPa": 217, "poisson_ratio": 0.33, "elastically_stable": true, "elastic_constants_GPa": {"C11": 308, "C12": 176, "C13": 179, "C22": 336, "C23": 123, "C33": 285, "C44": 74.6, "C55": 83.1, "C66": 114}, "density_g_per_cm3": 4.95, "hydrostatic_bulk_modulus_GPa": 207, "bulk_modulus_bounds_GPa": [207, 210], "shear_modulus_bounds_GPa": [79.1, 84.3], "universal_anisotropy_index": 0.34, "bulk_over_shear_modulus": 2.55, "young_moduli_along_x_y_z_GPa": [161, 233, 179], "linear_compressibilities_along_x_y_z_per_TPa": [1.07, 1.63, 2.13], "longitudinal_sound_speed_km_per_s": 8.01, "transverse_sound_speed_km_per_s": 4.06, "mean_sound_speed_km_per_s": 4.56, "debye_temperature_K": 603, "minimum_lattice_thermal_conductivity_W_per_m_K": 1.8}, "measured": ["Measured on ZrTiO4 (alloy, Pbcn): Young's modulus 161 GPa (impulse excitation on ceramics of several porosities).", "Measured on ZrTiO4 (columbite-type (alpha-PbO2), disordered cations, Pbcn): bulk modulus 144 GPa (ceramic, 300 K, high-pressure x-ray diffraction).", "Measured on ZrTiO4 (orthorhombic, Pbcn): density 5.15 g/cm³ (theoretical density from unit cell).", "Measured on ZrTiO4 (orthorhombic, Pbcn): density 5.06 g/cm³."], "structure": {"cell": {"a": 4.738, "b": 5.096, "c": 5.648}, "sites": [["Zr", "2a", 0, 0, 0.0769], ["Ti", "2b", 0, 0.5, 0.4305], ["O", "4c", 0.2169, 0.6607, 0.1493], ["O", "4c", 0.2381, 0.1772, 0.375]], "relaxed_in": "r²SCAN", "starting_structure": "a calculated one from the Materials Project"}, "ground_state": {"method": "r²SCAN", "program": "dft", "energy_above_hull_meV_per_atom": 56, "magnetic_order": "none"}, "notes_on_the_results": {"notes": ["The remaining notes are on the crystal's structure and ground state.", "Another structure of this formula, one from Alexandria in space group P2/c, lies 52 meV per atom below the crystal."]}, "run_times": {"this_property": ["r²SCAN relaxation in a fixed cell for the elastic constants, 7 runs (12 atoms, 150 k-points): from 7 s (2 steps) to 41 s (7 steps) on 16 vCPUs, summing to 1.9 min."]}}